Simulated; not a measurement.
{"film": "amorphous GeS₂", "gas": "Xe", "method": "Plane-wave PAW DFT in VASP 6.6.1, at Γ, in fixed periodic cells with one neutral molecule or atom of the gas. The learned potential PET-MAD-S 1.6, with D3, proposed the sites and paths, and chose the optimiser's steps. Any structure here was then relaxed on r²SCAN+rVV10's own forces, with a cutoff of 400 eV and VASP's standard PAW datasets for most non-metals. Those settings also gave the vibrations, and leave multiple bonds such as N₂'s about 1% too long. Energies are single points at those structures, with more accurate datasets and a cutoff of 600 eV, in r²SCAN+rVV10, rev-vdW-DF2, PBE0-D3(BJ) and r²SCAN. The last lacks long-range dispersion, and any of them may prefer another site or path than the first's. Spin is assumed to be absent. Energies have no zero-point or thermal term, unless they say so.", "cells": "The film is modelled by 6 periodic cells, with no surface, which were chosen from 10 for a low energy and a wide gap. First a learned NEP potential quenched them from the melt at a median of about 0.5 K/ps under 0.3 GPa, and the learned PET-MAD-S 1.6 annealed those. r²SCAN, in an earlier build of our DFT code, then aged each by keeping whichever of over 100 local disturbances lowered it, and r²SCAN+rVV10 relaxed it to zero stress. This case tried 5 of them, with their atoms relaxed again in VASP.", "check_against_measurements": "This case has no verdict of its own. r²SCAN+rVV10's medians, with zero-point energy, were compared with measurements by marks that were set beforehand. Plain, melt-quenched amorphous SiO₂ passes, against silica glass. For He, Ne, H₂, O₂, Ar and N₂ the barriers to diffusion are off by 0.11 eV (14%) on average, and the permeabilities, at 200 to 1,000 °C, by a factor of 5. With Kr too, the permeabilities' activation energies are off by 0.16 eV (19%). Ar's barriers are too high, and O₂'s and N₂'s too low. SiO₂ of ordinary density that was built by bond switching is too open: its permeabilities are about 30 times too high, and their activation energies just miss their mark of 25%. A looser set of four barriers to diffusion, whose real films may differ from these cells, is off by 44%, and misses its mark of 35%. He's in amorphous ZrSiO₄ is within 1%, and water's is too low by under 10% in SiO₂ and by about a quarter in porous SiCOH, but H₂'s in hydrogenated carbon is six times too high. Against membranes that probably have pores or defects, with no mark, the activation energies of He and H₂ in SiC:H are six to eight times too high, and in the most methylated SiCOH, He's is about 20% too high and CO₂'s a third of the measured one. So a deposited film may pass a gas far more easily than these cells do.", "known_errors": "These are of the barrier to permeation in r²SCAN+rVV10, with percentages of the values' mean size. A case's cells scatter by 0.42 eV (37%) on average, as a standard deviation, so a median of five is itself rough. In cells of 22 films, nearly all of light elements, eight k-points or single points in a second code (our DFT code) each moved it by under 0.01 eV (under 1%) on average. Relaxing at the final settings moved it by 0.02 eV (1%), mostly through one cell that fell by a fifth. In the learned potential, eight copies of the cell with one molecule lowered it by 0.04 eV (3%) on average, and by up to 0.12 eV, in the 20 that converged. A harder search from another seed gave the same value, to 0.03 eV, in 24 of 28 cells, a lower one in two, a higher one in one, and no path in one. ", "film_alone": {"atoms_in_a_cell": {"Ge": 34, "S": 68}, "density_g_per_cm3": 2.72, "median_gap_at_Γ_eV": {"r²SCAN+rVV10": 1.5, "rev-vdW-DF2": 1.31, "PBE0-D3(BJ)": 2.79, "r²SCAN": 1.51}}, "definitions": "A cell's path is the lowest that was found on which the gas can go on without end, in any one direction, through the periodic film. A window is a narrow place between two voids, and a top is a maximum of the energy along a path. The barrier to permeation is the highest top's energy minus the free gas's, and is negative where the whole path lies below that. The barrier to diffusion is that top's energy minus the cell's lowest site's, for a gas that has come to equilibrium among the sites. The gas has to stay whole, with no new covalent bond, though it may bind to a metal's ion, and H₂O, NH₃, HF and H₂ to any cation. Nothing here includes pinholes, cracks, grain boundaries, pores wider than a cell or transport after a reaction, any of which can carry far more in a real film. The potential searched the windows, dropping any hop in which the gas reacts, and it alone shows that a path joins up. DFT converged those of its tops that could be the highest, and their rivals, and then relaxed to both sides of the highest. A ring is a loop of the film's bonds at that top. The gas is followed in straight lines from the top to the minima on both sides, and may cross the smallest ring well before or after the top, which counts only if that ring is still whole. A larger ring is also named if one was found around the gas at the top. A top's lowest vibration is taken for the one along the path, and is left out. The gas's vibrations are harmonic, with the film held. One whose force constant is negative or under 0.05 eV/Å² is listed as soft, and is raised to that wherever it's used. The film's strain energy is that of its atoms as they stand, with the gas taken away, minus the relaxed film's. Two of the film's atoms count as bonded up to 0.33 Å beyond their covalent radii's sum, but not a metal to a metal, Si or Ge, nor two cations that only share an edge. A bond is listed as broken or made only if their distance also changes by more than 0.5 Å.", "cells_with_a_value": 5, "doubts": ["Some of these results are doubtful; see the notes after them."], "median_barrier_to_permeation_eV": {"r²SCAN+rVV10": 0.9, "rev-vdW-DF2": 0.86, "PBE0-D3(BJ)": 0.68, "r²SCAN": 1.27}, "methods_with_dispersion_agree_on_that": {"on_the_sign": true, "spread_eV": 0.22, "as_a_percent_of_r²SCAN+rVV10's": 24}, "median_barrier_to_diffusion_eV": {"r²SCAN+rVV10": 1.07, "rev-vdW-DF2": 1.03, "PBE0-D3(BJ)": 1.01, "r²SCAN": 1.08}, "r²SCAN+rVV10's_medians_with_the_gas's_zero-point_energy_eV": {"permeation": 0.91, "diffusion": 1.07}, "rough_permeability": {"about": "By transition-state theory at each cell's highest top alone: (kT/h) × (q_top/q_gas) × exp(−E/kT) × L²/(3V) ÷ RT. E is the barrier to permeation with no zero-point energy, L the path's repeat and V the cell's volume. q_top is the partition function of the gas's vibrations there, less the lowest, and q_gas the free ideal gas's in a unit volume, both from the bottoms of their wells. Every method takes r²SCAN+rVV10's vibrations. For a dilute gas, the flux through a film is this times the difference in pressure, divided by the thickness. It leaves out other paths and tops, tunnelling, the film's own motion and any change in the film on heating. It's therefore uncertain by a power of ten at best, and by many where the barrier is high, the film is cold or the cells differ.", "median_log10_of_mol_per_m_s_Pa": {"25 °C": {"r²SCAN+rVV10": -29.8, "rev-vdW-DF2": -29.1, "PBE0-D3(BJ)": -26.1, "r²SCAN": -36.1}, "200 °C": {"r²SCAN+rVV10": -24.1, "rev-vdW-DF2": -23.7, "PBE0-D3(BJ)": -21.7, "r²SCAN": -28.0}, "400 °C": {"r²SCAN+rVV10": -21.2, "rev-vdW-DF2": -20.9, "PBE0-D3(BJ)": -19.5, "r²SCAN": -23.9}}, "r²SCAN+rVV10's_in_each_cell": {"25 °C": [-34.9, -29.8, -28.4, -22.9, -29.9], "200 °C": [-27.3, -24.1, -23.2, -19.6, -24.1], "400 °C": [-23.4, -21.2, -20.5, -17.8, -21.2]}}, "by_cell": {"cell 1": {"search": "The potential tried 74 windows and relaxed 44 hops among 33 sites, in 25,549 force calls. The path repeats after 13.9 Å. DFT was run at 3 of its 3 tops, and at 7 of rival paths. It found a dip beside the highest, and so searched on beyond that.", "highest_top": {"energy_above_the_free_gas_eV": {"r²SCAN+rVV10": 1.2, "rev-vdW-DF2": 1.09, "PBE0-D3(BJ)": 1.14, "r²SCAN": 1.54}, "r²SCAN+rVV10": {"it_is": "the highest of a few structures that were relaxed across the path, as no saddle converged near the proposed one", "zero-point_energy_above_the_free_gas's_eV": 0.01, "gas's_wavenumbers_per_cm": [70, 90], "nearest_contacts_Å": "Xe···S 3.29, Xe···S 3.47, Xe···S 3.51, Xe···S 3.57, Xe···S 3.58, Xe···Ge 3.59", "gas's_Bader_charge": 0.03, "from_its_centre_to_the_untouched_film's_nearest_atom_Å": 1.48, "film's_largest_move_Å": "S 2.19", "film's_strain_energy_eV": 1.13, "film's_bonds_changed": "none", "film's_atoms_within_4_Å_of_that_centre": "S -2.61 1.36 -1.47; S -1.19 0.85 3.15; S 2.93 -1.56 -1.13; S 1.58 1.53 -2.81; S -2.83 -2.17 -0.26; Ge 1.03 1.27 3.20; S 2.47 -0.40 2.63; Ge 3.62 -0.47 0.73"}}, "barrier_to_diffusion_eV": {"r²SCAN+rVV10": 1.33, "rev-vdW-DF2": 1.2, "PBE0-D3(BJ)": 1.32, "r²SCAN": 1.31}, "the_step_across_that_top_in_r²SCAN+rVV10": {"gas's_move_Å": 2.2, "film's_largest_move_Å": 1.1, "smallest_ring_found_that_the_gas_passes_through": "our search found none, but can miss a large one", "top_above_the_minima_on_its_two_sides,_at_the_relaxations'_settings_eV": [0.01, 0.16]}}, "cell 2": {"search": "The potential tried 71 windows and relaxed 24 hops among 33 sites, in 14,140 force calls. The path repeats after 13.5 Å. DFT was run at 4 of its 4 tops, and at 1 of rival paths.", "highest_top": {"energy_above_the_free_gas_eV": {"r²SCAN+rVV10": 0.9, "rev-vdW-DF2": 0.88, "PBE0-D3(BJ)": 0.74, "r²SCAN": 1.27}, "r²SCAN+rVV10": {"it_is": "the highest of a few structures that were relaxed across the path, as no saddle converged near the proposed one", "zero-point_energy_above_the_free_gas's_eV": 0.01, "gas's_wavenumbers_per_cm": [60, 100], "nearest_contacts_Å": "Xe···S 3.35, Xe···S 3.43, Xe···S 3.45, Xe···S 3.56, Xe···S 3.62, Xe···S 3.65", "gas's_Bader_charge": 0.02, "from_its_centre_to_the_untouched_film's_nearest_atom_Å": 2.1, "film's_largest_move_Å": "S 1.43", "film's_strain_energy_eV": 0.73, "part_of_that_which_stays_once_the_film_is_relaxed_without_the_gas_eV": 0.05, "film's_bonds_changed": {"made": {"Ge–S": 1}}, "film's_atoms_within_4_Å_of_that_centre": "S 0.06 0.16 3.34; S 0.07 -0.62 -3.37; S 3.29 -0.47 -0.94; S -2.48 2.01 1.59; S -2.15 1.94 -2.17; S -3.33 -1.35 0.66; Ge 2.22 -0.89 -2.85"}}, "barrier_to_diffusion_eV": {"r²SCAN+rVV10": 1.07, "rev-vdW-DF2": 1.03, "PBE0-D3(BJ)": 1.01, "r²SCAN": 1.08}, "the_step_across_that_top_in_r²SCAN+rVV10": {"gas's_move_Å": 4.2, "film's_largest_move_Å": 0.5, "smallest_ring_found_that_the_gas_passes_through": "Ge₁₀S₁₀", "top_above_the_minima_on_its_two_sides,_at_the_relaxations'_settings_eV": [0.35, 0.59]}}, "cell 3": {"search": "The potential tried 71 windows and relaxed 21 hops among 24 sites, in 14,631 force calls. The path repeats after 13.8 Å. DFT was run at 2 of its 5 tops, and at 0 of rival paths.", "highest_top": {"energy_above_the_free_gas_eV": {"r²SCAN+rVV10": 0.82, "rev-vdW-DF2": 0.77, "PBE0-D3(BJ)": 0.6, "r²SCAN": 1.19}, "r²SCAN+rVV10": {"it_is": "the highest of a few structures that were relaxed across the path, as no saddle converged near the proposed one", "zero-point_energy_above_the_free_gas's_eV": 0.01, "gas's_wavenumbers_per_cm": [60, 100], "nearest_contacts_Å": "Xe···S 3.30, Xe···S 3.34, Xe···S 3.35, Xe···Ge 3.36, Xe···S 3.80, Xe···Ge 3.87", "gas's_Bader_charge": 0.03, "from_its_centre_to_the_untouched_film's_nearest_atom_Å": 2.59, "film's_largest_move_Å": "S 0.87", "film's_strain_energy_eV": 0.57, "film's_bonds_changed": "none", "film's_atoms_within_4_Å_of_that_centre": "S 0.60 1.33 2.96; S -0.28 -2.88 -1.66; S -3.18 -1.03 0.02; Ge 2.89 1.70 -0.29; S -0.67 2.86 -2.41; Ge -2.50 -2.69 -1.22; S -1.02 -0.42 -3.84"}}, "barrier_to_diffusion_eV": {"r²SCAN+rVV10": 0.83, "rev-vdW-DF2": 0.76, "PBE0-D3(BJ)": 0.76, "r²SCAN": 0.83}, "the_step_across_that_top_in_r²SCAN+rVV10": {"gas's_move_Å": 5.4, "film's_largest_move_Å": 0.6, "smallest_ring_found_that_the_gas_passes_through": "Ge₁₃S₁₃", "top_above_the_minima_on_its_two_sides,_at_the_relaxations'_settings_eV": [0.66, 0.83]}}, "cell 4": {"search": "The potential tried 72 windows and relaxed 21 hops among 26 sites, in 11,984 force calls. The path repeats after 20.2 Å. DFT was run at 1 of its 10 tops, and at 0 of rival paths.", "highest_top": {"energy_above_the_free_gas_eV": {"r²SCAN+rVV10": 0.52, "rev-vdW-DF2": 0.46, "PBE0-D3(BJ)": 0.39, "r²SCAN": 0.85}, "r²SCAN+rVV10": {"it_is": "the highest of a few structures that were relaxed across the path, as no saddle converged near the proposed one", "zero-point_energy_above_the_free_gas's_eV": 0.01, "gas's_wavenumbers_per_cm": [50, 90], "nearest_contacts_Å": "Xe···S 3.35, Xe···S 3.38, Xe···S 3.52, Xe···S 3.56, Xe···S 3.87, Xe···Ge 4.11", "gas's_Bader_charge": 0.02, "from_its_centre_to_the_untouched_film's_nearest_atom_Å": 2.73, "film's_largest_move_Å": "S 0.73", "film's_strain_energy_eV": 0.47, "film's_bonds_changed": "none", "film's_atoms_within_4_Å_of_that_centre": "S 2.62 -2.02 -0.55; S -2.92 1.27 1.11; S -0.05 3.27 -1.28; S -0.51 -3.50 -0.42; S 2.23 2.80 1.47"}}, "barrier_to_diffusion_eV": {"r²SCAN+rVV10": 0.9, "rev-vdW-DF2": 0.84, "PBE0-D3(BJ)": 0.84, "r²SCAN": 0.93}, "the_step_across_that_top_in_r²SCAN+rVV10": {"gas's_move_Å": 4.1, "film's_largest_move_Å": 1.1, "smallest_ring_found_that_the_gas_passes_through": "Ge₁₂S₁₂", "top_above_the_minima_on_its_two_sides,_at_the_relaxations'_settings_eV": [0.29, 0.51]}}, "cell 5": {"search": "The potential tried 72 windows and relaxed 27 hops among 32 sites, in 17,699 force calls. The path repeats after 13.7 Å. DFT was run at 2 of its 5 tops, and at 0 of rival paths.", "highest_top": {"energy_above_the_free_gas_eV": {"r²SCAN+rVV10": 0.9, "rev-vdW-DF2": 0.86, "PBE0-D3(BJ)": 0.68, "r²SCAN": 1.3}, "r²SCAN+rVV10": {"it_is": "the highest of a few structures that were relaxed across the path, as no saddle converged near the proposed one", "zero-point_energy_above_the_free_gas's_eV": 0.01, "gas's_wavenumbers_per_cm": [80, 90], "nearest_contacts_Å": "Xe···S 3.21, Xe···S 3.25, Xe···S 3.35, Xe···S 3.66, Xe···Ge 3.81, Xe···Ge 3.86", "gas's_Bader_charge": 0.03, "from_its_centre_to_the_untouched_film's_nearest_atom_Å": 2.39, "film's_largest_move_Å": "S 1.29", "film's_strain_energy_eV": 0.72, "film's_bonds_changed": "none", "film's_atoms_within_4_Å_of_that_centre": "S -1.95 -1.98 1.60; S 0.34 3.04 1.11; S 2.36 -1.62 -1.75; S -2.15 -1.30 -2.67; Ge -2.25 -0.33 3.06; Ge 2.49 0.32 -2.93; S 0.52 1.07 -3.74; S 2.66 2.33 -1.83"}}, "barrier_to_diffusion_eV": {"r²SCAN+rVV10": 1.33, "rev-vdW-DF2": 1.3, "PBE0-D3(BJ)": 1.15, "r²SCAN": 1.42}, "the_step_across_that_top_in_r²SCAN+rVV10": {"gas's_move_Å": 5.4, "film's_largest_move_Å": 1.5, "smallest_ring_found_that_the_gas_passes_through": "Ge₁₃S₁₄", "top_above_the_minima_on_its_two_sides,_at_the_relaxations'_settings_eV": [0.4, 0.45]}}}, "notes_on_the_results": {"doubts": ["In r²SCAN+rVV10 the gas stops in a dip beside cell 1's highest top, and the top beyond that dip wasn't found, so the value is only a lower bound for that path."]}, "run_times": ["r²SCAN+rVV10 relaxation and vibrations of the free gas, in VASP (1 atoms): 48 s on 16 vCPUs (AMD EPYC).", "single points in r²SCAN+rVV10, then rev-vdW-DF2, then r²SCAN, then PBE0-D3(BJ), in VASP, 16 runs (1 to 103 atoms): 169 to 8,307 s each on 16 vCPUs (AMD EPYC, Intel Xeon).", "r²SCAN+rVV10 relaxation of the film alone, in VASP, 12 runs (102 atoms): 590 to 6,509 s each on 16 vCPUs (AMD EPYC, Intel Xeon).", "the search for sites and paths with the learned potential PET-MAD-S 1.6, 5 runs (103 atoms): 1,225 to 1,932 s each on 16 vCPUs (AMD EPYC, Intel Xeon).", "r²SCAN+rVV10 relaxation of the gas at a site, in VASP, 16 runs (103 atoms): 542 to 6,499 s each on 16 vCPUs (AMD EPYC, Intel Xeon).", "r²SCAN+rVV10 search for the saddle at a top, in VASP, 21 runs (103 atoms): 1,289 to 13,127 s each on 16 vCPUs (AMD EPYC, Intel Xeon).", "r²SCAN+rVV10 relaxations from both sides of the highest top, in VASP, 5 runs (103 atoms): 2,115 to 6,405 s each on 16 vCPUs (AMD EPYC, Intel Xeon).", "single points in r²SCAN+rVV10, in VASP, 10 runs (102 atoms): 584 to 1,517 s each on 16 vCPUs (AMD EPYC, Intel Xeon).", "r²SCAN+rVV10 vibrations of the gas in the held film, in VASP, 10 runs (103 atoms): 1,002 to 2,396 s each on 16 vCPUs (AMD EPYC, Intel Xeon)."]}